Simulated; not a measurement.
{"formula": "AgMnPtO6", "space_group": "C2/c", "property": "orbital make-up of the electronic states", "method": {"name": "r²SCAN, with Löwdin's projections of the states", "program": "our DFT code", "known_error": "In our tests on 61 crystals, our DFT code and VASP agreed within 0.05 eV on a centre and 1 point on a share nine times in ten, but another choice of orbitals often changes a share by 10 to 60% of itself, and typically moves a centre by 0.1 eV, or by 0.3 for an early metal's d and 0.7 for a metal's p."}, "notes": ["Our DFT code projects the states on free atoms' orbitals, made orthogonal by Löwdin's method, and our own script averages over energy, so counts and shares are approximate.", "A shell's centre is the mean energy of the middle 80% of its filled states, over all its element's atoms, and its marks are the means around their 10% and 90% points. Its count includes its share of the bonds, so a formally empty shell has one too.", "What a shell has below the lowest energy that is counted, as in the 2s bands of N, O and F, is left out, so its count can be short.", "Energies are from the Fermi level, and states are counted down to −12 eV. A shell may have gaps between its marks, so its centre is a mean and needn't be a level. Weight in a distant band can pull a mark far out, and the centre too.", "Densities of states are of both spins, and are converged to about 5%, except beside narrow peaks and in dips. Those at the Fermi level are averaged over about 0.1 eV, so beside a steep edge they take in its tail.", "The rest of the states lies in shells that aren't named, such as most elements' outer s, or in no orbital, as between the atoms. Most metals' empty p shells aren't projected on, so their neighbours' counts and shares take in part of that weight.", "These states are calculated without spin–orbit coupling, which would split Pt 5d.", "The remaining notes are on the crystal's structure and ground state.", "Without a U, r²SCAN can turn an insulating oxide or halide with moments into a metal.", "r²SCAN can give a metal moments that are too large, or that the real one lacks, and can choose the wrong order."], "caution": "The crystal's structure or ground state is in some doubt; see the notes after the results.", "structure": {"cell": {"a": 5.141, "b": 8.581, "c": 9.105, "beta": 95.93}, "sites": [["Ag", "4a", 0, 0, 0], ["Mn", "4e", 0, 0.336, 0.25], ["Pt", "4e", 0, 0.668, 0.25], ["O", "8f", 0.1135, 0.4941, 0.137], ["O", "8f", 0.1596, 0.1848, 0.1333], ["O", "8f", 0.1768, 0.179, 0.6322]], "relaxed_in": "r²SCAN", "starting_structure": "a calculated one from the Alexandria database"}, "values": {"filled_shells": {"Ag 4d": {"electrons_per_atom": 9.2, "centre_eV": -3.62, "lower_mark_eV": -6.0, "upper_mark_eV": -1.4}, "Mn 3d": {"electrons_per_atom": 4.8, "centre_eV": -3.53, "lower_mark_eV": -6.4, "upper_mark_eV": -0.9}, "Pt 5d": {"electrons_per_atom": 7.2, "centre_eV": -4.81, "lower_mark_eV": -7.2, "upper_mark_eV": -0.7}, "O 2p": {"electrons_per_atom": 4.8, "centre_eV": -3.57, "lower_mark_eV": -6.8, "upper_mark_eV": -0.8}}, "states_at_the_fermi_level_per_eV_per_atom": 0.53, "mean_states_per_eV_per_atom_in_ranges_from_the_fermi_level": {"−1.5 to 0 eV": 0.71, "−0.3 to 0 eV": 0.63, "0 to 0.3 eV": 0.44, "0 to 1.5 eV": 0.22}, "shares_at_the_fermi_level_percent": {"O 2p": 61, "Pt 5d": 19, "Ag 4d": 10, "Mn 3d": 6, "the rest": 3}, "states_at_the_fermi_level_per_eV_per_atom_of_its_element": {"Ag 4d": 0.49, "Mn 3d": 0.3, "Pt 5d": 0.92, "O 2p": 0.49}}, "ground_state": {"method": "r²SCAN", "program": "our DFT code", "energy_above_hull_meV_per_atom": 125, "magnetic_order": "antiferromagnetic"}, "notes_on_the_results": {"notes": ["Within 1.5 eV of the Fermi level the density of states, per eV and atom and averaged over about 0.1 eV, is highest (0.80) at −1.15 eV. Within 1.5 eV of the Fermi level it is lowest (0.000) at the upper end of that range.", "The remaining notes are on the crystal's structure and ground state.", "The crystal's relaxation began in space group P-31c with 18 atoms in the primitive cell, and didn't keep that symmetry.", "Against the structure on which the magnetic orders were first compared, the lowest one's relaxation strains the crystal by up to 6.4% and shifts atoms by up to 0.10 Å."]}, "run_times": {"this_property": ["Our DFT code, r²SCAN single point with density of states (36 atoms, 112 k-points, 832-point k-mesh for the density of states, spin-polarised): 3.1 min on 16 vCPUs (AMD EPYC)."]}}